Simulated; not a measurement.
{"material": "amorphous SiO₂/largely crystalline HfO₂ with an oxide layer of Li", "family": "dipole layers between amorphous silica and largely crystalline hafnia", "design": {"dopant": "Li", "codopant": null, "share": 50}, "added_cations_1e14_per_cm2": {"Li": 7.26}, "method": "Learned potentials made this structure. NEP89 quenched the two films, and PET-MAD relaxed them, and then, with every mass set to 25 u, melted the middle of the stack at 5000 K, held it at 3200 K for 4.5 ps, cooled it to 1400 K in 9 ps and then to 100 K, and relaxed it. r²SCAN at 500 eV (PAW, Γ point, dipole correction) then relaxed it for up to 12 steps, towards 0.12 eV/Å. Atoms tagged 0 stayed where the potentials put them, and those tagged 2 moved as one body. The undoped stacks' and crystalline oxides' values were calculated beforehand in the DFT code, with the same PAW files. A threshold shift is the vacuum step of a blank, which is the same stack with a layer of HfO₂, less this stack's.", "check_against_measurements": "This method missed its check: for six elements, differences between mean shifts were 0.32 V off, where 0.25 was allowed and predicting no change gives 0.44. That supports a large change's direction, and not its size. The other quantities are unchecked. No measured shift was compared for Li.", "limits": "There is no silicon channel, gate metal or fixed charge, and the layer was put at the interface by hand. The potentials have no explicit long-range electrostatics. PET-MAD's energies favour large dipoles more than r²SCAN's do, so it probably exaggerates differences between layers. The slab's free faces can set its gap. The melt's height is fixed by an assumed volume for each oxide, which the added thickness mostly repeats.", "note": "This is one small glass. Its step scatters from glass to glass by 0.6 to 1.2 V, depending on the layer, so only the mean of many is a prediction. A state's shares are as the DFT code divides it among the atoms, and another division would give other shares.", "zero_of_the_shifts": "The blank only adds HfO₂ to HfO₂, which should shift nothing, yet its vacuum step lies 0.26 ± 0.05 V from that of the stack with no layer, for an unknown cause. So the zero of these shifts is unsure by about that much, and those from the blank were mostly more negative than the measured ones.", "threshold_shift_of_all_cells_V": {"mean": -0.852, "standard_error": 0.079, "cells": 126, "mean_from_the_stack_with_no_layer": -0.586}, "r2SCAN": {"vacuum_step_hafnia_less_silica_eV": -1.594, "slab_gap_eV": 3.565, "highest_filled_state_shares": {"Si": 0.04, "O": 0.92, "Hf": 0.0, "Li": 0.03}, "lowest_empty_state_shares": {"Si": 0.0, "O": 0.39, "Hf": 0.61, "Li": 0.0}, "threshold_shift_V": -0.271, "largest_force_left_eV_per_angstrom": 0.095, "dopants": {"Li": {"effective_coordination_number": 3.37, "oxygen_bond_angstrom": 1.99, "share_of_its_oxygens_on_Si": 0.77, "share_of_its_oxygens_on_Hf": 0.5}}, "Si_O_Si_bridges": 39, "oxygens_on_one_Si": 18, "O_O_bonds": 0}, "structure_from_the_learned_potentials": {"cell_angstrom": [10.5, 10.5, 27.0], "elements": "Si O O O O Si O Si O O O O O O O O Si O O O O Si Si O Si Si Si Si O O O O O O O O O Si O O O Si Si O O O Si O Si Si Si Si O O Si O O O O O O O Si Si O O Si Si O Si O O O O O O O Hf O O O O O O Hf Hf Hf Hf Hf Hf Hf O O Hf Hf Hf Hf Hf Hf Hf Hf Hf Hf O O O O O Hf O O O Hf O O Hf O O O O O O O O O O O O O Hf O O Hf O O O O O Hf O O O O O O Li O Li Li Li Li Li O Li Li O", "tags": "000001100110010111111111100010001000000110111110011101001001010011111110221112121112121112222121111112212212211121221112221222122211222211122112111111111111", "positions_angstrom": [[9.438, 1.567, 7.164], [3.667, 6.087, 7.323], [10.252, 8.343, 5.544], [7.912, 2.169, 7.317], [0.241, 3.894, 8.445], [0.337, 4.584, 12.239], [5.206, 5.408, 13.961], [0.986, 3.529, 7.072], [6.335, 0.138, 7.078], [3.963, 7.412, 12.538], [8.028, 0.931, 13.148], [3.45, 8.221, 8.847], [4.907, 9.695, 5.187], [1.28, 3.306, 11.985], [9.073, 8.654, 8.043], [7.819, 3.752, 13.129], [8.634, 4.553, 14.358], [9.23, 8.974, 14.694], [8.055, 3.952, 9.333], [6.753, 2.338, 11.311], [9.932, 4.821, 10.909], [6.351, 7.587, 10.558], [0.224, 9.41, 15.019], [4.265, 6.444, 17.121], [9.556, 4.681, 9.343], [6.342, 1.71, 7.434], [2.511, 9.424, 8.257], [1.383, 8.343, 5.747], [3.229, 1.462, 11.875], [2.467, 2.821, 7.194], [5.47, 8.047, 7.127], [5.261, 2.635, 6.618], [9.262, 2.306, 11.178], [9.355, 0.16, 6.383], [1.267, 4.969, 6.398], [10.402, 2.577, 6.308], [9.43, 6.233, 8.784], [3.481, 10.419, 5.598], [10.253, 1.352, 8.558], [1.831, 10.219, 9.409], [5.512, 6.815, 9.362], [2.72, 5.62, 6.077], [4.434, 4.039, 14.42], [8.534, 6.152, 14.652], [6.045, 1.995, 8.994], [5.812, 9.077, 10.786], [2.473, 2.534, 12.76], [7.583, 8.795, 5.798], [6.082, 9.27, 6.263], [6.662, 3.262, 9.925], [8.044, 2.271, 12.316], [9.244, 7.723, 9.331], [2.229, 6.995, 5.313], [0.111, 0.227, 11.102], [9.071, 9.065, 6.454], [2.196, 9.582, 5.028], [6.316, 6.701, 11.978], [1.453, 8.596, 7.353], [3.56, 4.339, 5.41], [7.944, 7.694, 10.275], [3.37, 10.364, 7.239], [8.234, 0.189, 9.988], [4.518, 7.212, 8.136], [3.714, 2.834, 6.097], [2.11, 8.966, 11.588], [8.116, 3.88, 15.805], [0.981, 9.488, 10.591], [5.306, 6.896, 13.268], [1.983, 1.78, 14.13], [9.554, 1.053, 10.132], [5.513, 4.226, 10.383], [3.457, 1.497, 5.167], [0.379, 9.804, 19.945], [3.884, 2.03, 20.154], [1.133, 5.981, 12.335], [0.458, 8.331, 16.327], [5.543, 2.903, 14.632], [7.382, 0.557, 21.534], [5.728, 3.74, 17.843], [7.378, 9.803, 19.947], [3.589, 3.987, 15.854], [1.912, 5.768, 17.719], [2.226, 3.314, 18.288], [5.63, 6.964, 21.965], [5.605, 7.837, 16.45], [3.882, 0.556, 21.533], [7.708, 4.71, 17.636], [7.447, 10.24, 17.875], [2.072, 7.465, 13.084], [2.13, 8.395, 20.43], [9.131, 3.148, 20.45], [9.129, 4.522, 21.919], [2.132, 1.707, 21.969], [8.794, 7.472, 16.194], [5.631, 8.394, 20.43], [0.274, 9.912, 17.894], [1.893, 1.837, 16.115], [3.7, 4.645, 17.779], [5.722, 2.128, 16.458], [2.428, 7.429, 16.709], [3.862, 10.261, 17.89], [7.38, 5.814, 21.544], [3.88, 5.814, 21.544], [3.82, 8.948, 16.341], [9.13, 6.963, 21.965], [5.629, 9.768, 21.897], [7.05, 6.471, 16.972], [2.128, 4.522, 21.918], [5.632, 3.146, 20.45], [3.905, 1.266, 16.375], [7.363, 1.104, 16.257], [0.435, 3.136, 16.343], [0.38, 5.813, 21.543], [9.502, 5.82, 17.335], [3.879, 4.554, 19.964], [0.382, 0.557, 21.533], [9.243, 0.652, 18.03], [0.405, 0.308, 15.846], [1.959, 0.63, 17.839], [0.38, 4.555, 19.963], [5.63, 4.522, 21.918], [7.381, 4.556, 19.964], [2.126, 8.656, 18.358], [0.381, 2.032, 20.154], [9.134, 9.767, 21.898], [2.129, 6.963, 21.963], [1.339, 9.218, 13.923], [3.881, 7.278, 20.148], [0.38, 7.277, 20.146], [9.131, 8.393, 20.43], [5.597, 8.77, 18.298], [9.11, 3.423, 18.359], [2.133, 3.146, 20.45], [9.132, 1.706, 21.972], [7.38, 7.277, 20.147], [7.383, 2.032, 20.155], [5.644, 0.816, 18.149], [5.751, 7.878, 14.434], [0.387, 4.405, 17.836], [5.634, 1.706, 21.972], [2.132, 9.769, 21.898], [2.35, 6.78, 14.884], [9.09, 8.576, 18.215], [3.876, 9.802, 19.945], [0.044, 8.244, 10.15], [7.879, 10.449, 14.703], [3.476, 3.773, 13.162], [2.242, 0.077, 12.826], [9.127, 2.095, 16.675], [4.603, 2.574, 11.214], [7.68, 10.071, 11.74], [3.954, 8.857, 11.053], [10.125, 4.334, 13.702], [6.461, 0.039, 9.705], [6.292, 4.719, 12.063], [7.32, 8.955, 16.308]]}, "structure_after_r2SCAN": {"cell_angstrom": [10.5, 10.5, 27.0], "elements": "Si O O O O Si O Si O O O O O O O O Si O O O O Si Si O Si Si Si Si O O O O O O O O O Si O O O Si Si O O O Si O Si Si Si Si O O Si O O O O O O O Si Si O O Si Si O Si O O O O O O O Hf O O O O O O Hf Hf Hf Hf Hf Hf Hf O O Hf Hf Hf Hf Hf Hf Hf Hf Hf Hf O O O O O Hf O O O Hf O O Hf O O O O O O O O O O O O O Hf O O Hf O O O O O Hf O O O O O O Li O Li Li Li Li Li O Li Li O", "tags": "000001100110010111111111100010001000000110111110011101001001010011111110221112121112121112222121111112212212211121221112221222122211222211122112111111111111", "positions_angstrom": [[9.438, 1.567, 7.164], [3.667, 6.087, 7.323], [10.252, 8.343, 5.544], [7.912, 2.169, 7.317], [0.241, 3.894, 8.445], [0.486, 4.615, 12.164], [5.35, 5.462, 13.95], [0.986, 3.529, 7.072], [6.335, 0.138, 7.078], [4.085, 7.392, 12.501], [8.084, 0.98, 13.076], [3.45, 8.221, 8.847], [4.907, 9.695, 5.187], [1.448, 3.35, 11.912], [9.073, 8.654, 8.043], [7.976, 3.821, 13.071], [8.826, 4.615, 14.263], [9.646, 9.032, 14.509], [8.096, 3.968, 9.304], [6.806, 2.478, 11.304], [10.004, 4.828, 10.89], [6.404, 7.604, 10.521], [0.599, 9.532, 14.94], [4.606, 6.47, 16.873], [9.588, 4.691, 9.337], [6.342, 1.71, 7.434], [2.511, 9.424, 8.257], [1.383, 8.343, 5.747], [3.36, 1.502, 11.726], [2.467, 2.821, 7.194], [5.47, 8.047, 7.127], [5.261, 2.635, 6.618], [9.339, 2.339, 11.136], [9.355, 0.16, 6.383], [1.267, 4.969, 6.398], [10.402, 2.577, 6.308], [9.43, 6.233, 8.784], [3.481, 10.419, 5.598], [10.253, 1.352, 8.558], [1.838, 10.238, 9.4], [5.531, 6.835, 9.351], [2.72, 5.62, 6.077], [4.612, 4.055, 14.325], [8.763, 6.222, 14.533], [6.061, 2.004, 9.0], [5.826, 9.069, 10.787], [2.654, 2.57, 12.656], [7.583, 8.795, 5.798], [6.082, 9.27, 6.263], [6.697, 3.308, 9.869], [8.122, 2.332, 12.265], [9.288, 7.728, 9.321], [2.229, 6.995, 5.313], [0.099, 0.2, 11.096], [9.071, 9.065, 6.454], [2.196, 9.582, 5.028], [6.414, 6.654, 11.894], [1.453, 8.596, 7.353], [3.56, 4.339, 5.41], [7.994, 7.75, 10.269], [3.37, 10.364, 7.239], [8.225, 0.238, 9.998], [4.518, 7.212, 8.136], [3.714, 2.834, 6.097], [2.167, 8.961, 11.544], [8.332, 3.953, 15.721], [1.008, 9.494, 10.587], [5.46, 6.916, 13.201], [2.281, 1.837, 14.062], [9.573, 1.059, 10.118], [5.532, 4.282, 10.253], [3.457, 1.497, 5.167], [0.736, 9.904, 19.808], [4.241, 2.13, 20.016], [1.267, 6.021, 12.224], [0.785, 8.453, 16.253], [5.768, 2.975, 14.553], [7.739, 0.658, 21.396], [6.06, 3.827, 17.718], [7.735, 9.904, 19.809], [3.728, 3.974, 15.74], [2.289, 5.876, 17.674], [2.564, 3.39, 18.146], [5.987, 7.065, 21.827], [5.952, 7.906, 16.308], [4.239, 0.656, 21.395], [8.038, 4.821, 17.539], [7.822, 10.3, 17.734], [2.214, 7.472, 13.036], [2.488, 8.495, 20.292], [9.488, 3.248, 20.312], [9.486, 4.622, 21.781], [2.489, 1.808, 21.832], [9.143, 7.557, 16.035], [5.988, 8.495, 20.292], [0.626, 10.034, 17.77], [2.284, 2.003, 16.046], [4.035, 4.722, 17.649], [6.13, 2.194, 16.342], [2.761, 7.508, 16.594], [4.222, 10.344, 17.74], [7.737, 5.915, 21.406], [4.237, 5.915, 21.406], [4.161, 9.004, 16.215], [9.487, 7.064, 21.827], [5.986, 9.869, 21.759], [7.406, 6.584, 16.89], [2.486, 4.622, 21.781], [5.989, 3.247, 20.313], [4.294, 1.339, 16.266], [7.763, 1.173, 16.132], [0.761, 3.244, 16.228], [0.737, 5.914, 21.405], [9.851, 5.913, 17.155], [4.236, 4.655, 19.827], [0.738, 0.658, 21.395], [9.588, 0.752, 17.958], [0.705, 0.436, 15.758], [2.324, 0.729, 17.708], [0.737, 4.656, 19.826], [5.987, 4.623, 21.78], [7.738, 4.657, 19.826], [2.48, 8.753, 18.23], [0.738, 2.133, 20.016], [9.49, 9.867, 21.76], [2.486, 7.064, 21.825], [1.81, 9.307, 13.959], [4.238, 7.378, 20.01], [0.737, 7.378, 20.008], [9.488, 8.494, 20.292], [5.951, 8.838, 18.155], [9.465, 3.545, 18.232], [2.49, 3.247, 20.312], [9.489, 1.807, 21.834], [7.737, 7.378, 20.009], [7.74, 2.133, 20.018], [6.027, 0.889, 18.018], [5.993, 7.937, 14.291], [0.728, 4.525, 17.694], [5.991, 1.807, 21.834], [2.489, 9.87, 21.76], [2.436, 6.754, 14.833], [9.419, 8.683, 18.082], [4.233, 9.903, 19.807], [0.096, 8.238, 10.124], [8.204, 10.476, 14.606], [3.716, 3.786, 13.019], [2.673, 0.081, 12.794], [9.51, 2.17, 16.547], [4.58, 2.714, 10.98], [7.827, 10.044, 11.748], [3.97, 8.709, 10.886], [10.312, 4.352, 13.636], [6.424, 0.143, 9.852], [6.361, 4.696, 11.985], [7.669, 9.039, 16.119]]}, "run_times": ["melt and quench of 2 cells with the learned potential PET-MAD, 64 runs (156 atoms): 1,979 to 5,468 s each on 4 vCPUs (AMD EPYC, Intel Xeon).", "r²SCAN relaxation, 126 runs (156 atoms): 79 to 797 s each on 16 vCPUs (AMD EPYC, Intel Xeon).", "HSE06 single point, 4 runs (156 atoms): 360 to 636 s each on 16 vCPUs (AMD EPYC, Intel Xeon)."]}